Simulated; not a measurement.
{"formula": "Hf2MnCo5B2", "space_group": "P4/mbm", "property": "a calculation that gave no result", "of": {"calculation": "magnetocrystalline anisotropy", "settings": {"functional": "r2SCAN", "self-consistent": false}}, "method": {"name": "magnetocrystalline anisotropy, for the crystal as relaxed in r²SCAN", "program": "dft"}, "notes": ["The remaining notes are on the crystal's structure and ground state.", "r²SCAN can give a metal moments that are too large, or that the real one lacks, and can choose the wrong order."], "caution": "The crystal's structure or ground state is in some doubt; see the notes after the results.", "structure": {"cell": {"a": 8.672, "c": 3.018}, "sites": [["Hf", "4g", 0.1772, 0.6772, 0], ["Mn", "2a", 0, 0, 0], ["Co", "2c", 0, 0.5, 0.5], ["Co", "8j", 0.0674, 0.2223, 0.5], ["B", "4g", 0.3815, 0.8815, 0]], "relaxed_in": "r²SCAN", "starting_structure": "a calculated one from the Open Quantum Materials Database"}, "ground_state": {"method": "r²SCAN", "program": "dft", "energy_above_hull_meV_per_atom": 0, "magnetic_order": "ferromagnetic", "kind_of_order_is_decided_in_this_method": false}, "notes_on_the_results": {"notes": ["The anisotropy is not settled, since the spins' response to spin–orbit coupling comes out unstable. An unstable response may be the method's fault, or the calculated collinear order may be no minimum.", "The remaining notes are on the crystal's structure and ground state.", "The magnetic order is undecided, since the lowest states are too close to rank with confidence."]}, "run_times": {"this_calculation": ["r²SCAN single point with force-theorem magnetic anisotropy, stopped by an error, 3 runs (20 atoms, 162 k-points, spin-polarised): 42 s to 2.1 min each on 16 vCPUs, summing to 4.6 min."]}}